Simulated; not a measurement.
{"formula": "Pd3In2As", "space_group": "Cmcm", "property": "Bader charges", "method": {"name": "r²SCAN, with Bader's analysis of the density", "program": "our DFT code", "known_error": "In our tests on over 100 crystals, our DFT code's and VASP's mean charges of an element differed by 0.01 e in the median, and by about 0.3 e at most, in perchlorates, where our DFT code's match a calculation with all the electrons."}, "notes": ["A Bader charge is not an oxidation state: in a salt it's usually smaller, and in an alloy it also counts how the atoms share the space.", "Our own script averages the atoms' charges, and gives any maximum of the density on a bond between two like atoms of a non-metal or metalloid to those atoms.", "Electrons between the atoms, as in an electride, count as an atom's unless the density has a maximum there."], "structure": {"cell": {"a": 11.687, "b": 6.807, "c": 5.68}, "sites": [["Pd", "4a", 0, 0, 0], ["Pd", "8e", 0.3656, 0, 0], ["In", "8g", 0.1851, 0.159, 0.25], ["As", "4c", 0, 0.702, 0.25]], "relaxed_in": "r²SCAN", "starting_structure": "a calculated one, made by putting other elements into a structure from the Materials Project or the Crystallography Open Database and relaxing it with the learned potential PET-OMat"}, "values": {"mean_charges_e": {"Pd": -0.43, "In": 0.65, "As": -0.01}, "mean_basin_volumes_Å3": {"Pd": 19.0, "In": 19.3, "As": 17.5}}, "ground_state": {"method": "r²SCAN", "program": "our DFT code", "energy_above_hull_meV_per_atom": 34, "magnetic_order": "none"}, "notes_on_the_results": {"notes": ["The remaining notes are on the crystal's structure and ground state.", "The crystal's relaxation began in space group Cmc2_1 with 12 atoms in the primitive cell, and ended within 0.03 Å of the higher symmetry of space group Cmcm."]}, "run_times": {"this_property": ["Our DFT code, r²SCAN single point with Bader charges (12 atoms, 360 k-points): 80 s on 4 vCPUs (AMD EPYC)."]}}